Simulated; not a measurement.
{"formula": "Mg3Hg", "space_group": "P6_3/mmc", "property": "Raman spectrum", "method": {"name": "harmonic modes at Γ, from force constants by perturbation theory in r²SCAN", "program": "The DFT code, with our own scripts for the modes and their symmetries", "known_error": "In our tests on 8 metals, half of 23 measured Raman lines were met within 2.1%, but three were 13 to 15% off; none of those crystals had an imaginary mode at Γ."}, "notes": ["The lines' areas aren't calculated.", "The k-points can move a metal's low modes far: in our tests a denser mesh raised one by half in one metal, and made a large imaginary one real in another.", "The values leave out spin–orbit coupling."], "caution": "Some of these results are doubtful; see the notes after them.", "values": {"lines_allowed_by_symmetry": 5, "strongest_line_cm-1": null, "strongest_line_percent_of_area": null, "strongest_line_efficiency_1e-9_per_cm_per_sr": null, "total_efficiency_1e-9_per_cm_per_sr": null, "lines": [{"frequency_cm-1": 43, "symmetry": "E2g", "kinetic_energy_and_motion": "Hg 92%"}, {"frequency_cm-1": 196, "symmetry": "E2g", "kinetic_energy_and_motion": "Mg 94%"}, {"frequency_cm-1": 206, "symmetry": "E1g", "kinetic_energy_and_motion": "Mg 100%"}, {"frequency_cm-1": 262, "symmetry": "E2g", "kinetic_energy_and_motion": "Mg 98%"}, {"frequency_cm-1": 279, "symmetry": "A1g", "kinetic_energy_and_motion": "Mg 100%"}], "optical_modes_by_where_symmetry_allows_them": {"Raman": "A1g + E1g + 3E2g", "infrared": "2A2u + 2E1u", "neither Raman nor infrared": "3B1g + B2u + E2u"}}, "structure": {"cell": {"a": 4.82, "c": 8.598}, "sites": [["Mg", "2b", 0, 0, 0.25], ["Mg", "4f", "1/3", "2/3", 0.5781], ["Hg", "2c", "1/3", "2/3", 0.25]], "relaxed_in": "r²SCAN", "starting_structure": "a calculated one from the Materials Project"}, "ground_state": {"method": "r²SCAN", "program": "dft", "energy_above_hull_meV_per_atom": 28, "magnetic_order": "none"}, "notes_on_the_results": {"notes": ["In r²SCAN the crystal has no gap, so any laser would be in resonance.", "An imaginary frequency means that in r²SCAN the crystal would distort along that vibration. Moving the atoms along the vibration at 83i cm⁻¹ would lower the space group to P-3m1.", "An imaginary mode, B1g at 83i cm⁻¹, isn't Raman-active, and so isn't among the lines.", "Its harmonic spectrum, by frozen waves, has a mode of 92i cm⁻¹ at Γ, so the crystal may distort at 0 K, and all of this is for the undistorted structure.", "The remaining notes are on the crystal's structure and ground state.", "Another structure of this formula, one from the Materials Project in space group P6_3/mmc too but with its atoms arranged differently, lies 14 meV per atom below the crystal."]}, "run_times": {"this_property": ["r²SCAN DFPT Γ-point phonons with their ground state (8 atoms, 600 k-points): 4.8 min on 16 vCPUs (Intel Xeon)."]}}